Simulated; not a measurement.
{"formula": "CsAl(NH2)4", "space_group": "P4/n", "property": "Seebeck coefficient against doping and temperature", "of": {"carriers": "holes"}, "method": {"name": "Boltzmann equation at a constant relaxation time, on r²SCAN's bands with spin–orbit coupling and without rVV10", "program": "The DFT code and BoltzTraP2 26.3.1", "known_error": "In our only tests with gaps over 1 eV in r²SCAN, on three oxides and TiCoSb, whose gaps reach 2.2 eV, it fell short of all 14 measured coefficients, typically by a third."}, "notes": ["BoltzTraP2 interpolated the bands from 102 k-points that symmetry leaves distinct, and misses further points near the edges by about 1 meV.", "Each mass is that of one parabolic band with as many holes and the same conductivity or Seebeck coefficient.", "The values without an axis are for grains of all orientations side by side.", "While one sign of carrier conducts, the coefficient depends on how the relaxation time changes with energy, and not on its length. The second set of values has scattering in proportion to the density of states, which in doped crystals missed measurements by more, nearly always falling short, and sometimes had the wrong sign.", "Doping only moves the Fermi level in the static crystal's bands, which is crude at 10²¹ per cm³. Phonon drag and polarons are left out, and whether the crystal can be so doped or so heated isn't calculated.", "The remaining notes are on the crystal's structure and ground state.", "The gap in r²SCAN+rVV10 is typically 20 to 30% too narrow, by our tests."], "caution": "Some of these results are doubtful; see the notes after them.", "structure": {"origin_choice": 2, "cell": {"a": 7.392, "c": 5.208}, "sites": [["Cs", "2c", 0.25, 0.25, 0.2486], ["Al", "2a", 0.25, 0.75, 0], ["N", "8g", 0.0763, 0.6696, 0.2284], ["H", "8g", 0.0341, 0.4101, 0.7958], ["H", "8g", 0.0702, 0.7279, 0.4043]], "relaxed_in": "r²SCAN+rVV10", "starting_structure": "a calculated one from the Materials Project"}, "values": {"net_doping_per_cm3": [1e+18, 1e+19, 1e+20, 1e+21], "seebeck_coefficient_microvolt_per_K": {"300 K": [777, 579, 381, 182], "600 K": [809, 611, 412, 209], "900 K": [821, 623, 424, 221]}, "seebeck_coefficient_with_scattering_by_density_of_states_microvolt_per_K": {"300 K": [767, 568, 371, 180], "600 K": [806, 608, 409, 207], "900 K": [821, 623, 424, 222]}, "seebeck_coefficient_by_axis_microvolt_per_K": {"a": {"300 K": [777, 579, 380, 184], "600 K": [816, 618, 419, 217], "900 K": [829, 631, 432, 230]}, "c": {"300 K": [778, 579, 381, 181], "600 K": [806, 607, 408, 205], "900 K": [817, 618, 419, 216]}}, "conductivity_over_relaxation_time_1e18_per_ohm_m_s": {"300 K": [0.0041, 0.041, 0.41, 4.0], "600 K": [0.0035, 0.035, 0.35, 3.4], "900 K": [0.0028, 0.028, 0.28, 2.7]}, "conductivity_over_relaxation_time_by_axis_1e18_per_ohm_m_s": {"a": {"300 K": [0.002, 0.02, 0.2, 2.0], "600 K": [0.0018, 0.018, 0.18, 1.7], "900 K": [0.0015, 0.015, 0.15, 1.4]}, "c": {"300 K": [0.0082, 0.082, 0.82, 8.2], "600 K": [0.007, 0.07, 0.69, 6.7], "900 K": [0.0055, 0.055, 0.55, 5.2]}}, "fermi_level_below_the_valence_band_top_eV": {"300 K": [-0.18, -0.12, -0.06, 0.01], "600 K": [-0.4, -0.28, -0.16, -0.03], "900 K": [-0.63, -0.45, -0.27, -0.08]}, "conductivity_mass_in_electron_masses": {"300 K": [6.9, 6.9, 6.9, 7.0], "600 K": [8.0, 8.0, 8.1, 8.3], "900 K": [9.9, 9.9, 10, 10]}, "seebeck_mass_in_electron_masses": {"300 K": [9.0, 9.0, 9.0, 8.2], "600 K": [5.8, 5.8, 5.7, 5.2], "900 K": [4.2, 4.2, 4.2, 3.8]}, "highest_power_factor_over_relaxation_time_1e10_W_per_m_K2_s": {"300 K": 13, "600 K": 15, "900 K": 13}, "doping_at_that_power_factor_per_cm3": {"300 K": 1e+21, "600 K": 1e+21, "900 K": 1e+21}, "seebeck_coefficient_at_that_power_factor_microvolt_per_K": {"300 K": 182, "600 K": 209, "900 K": 221}, "gap_of_these_bands_eV": 4.07}, "ground_state": {"method": "r²SCAN+rVV10", "program": "dft", "energy_above_hull_meV_per_atom": 0, "magnetic_order": "none"}, "notes_on_the_results": {"notes": ["The holes are so heavy that they may hop rather than move in bands, which the calculation assumes.", "The bands have a gap of 4.07 eV, against a gap of 4.07 eV without spin–orbit coupling.", "Within 0.3 eV of their top, the valence bands have maxima at a point near k = (0.46, 0.46, 0.1) (one valley) and at M (one valley, 0.02 eV lower). Here k is in the reciprocal axes of the conventional cell. Valleys with a barrier of under 15 meV between them count as one.", "The highest power factor is sought among the dopings of 10¹⁷ to 10²¹ per cm³ that give the coefficient the carriers' own sign, and leave the Fermi level within 0.5 eV of the gap. At 300, 600 and 900 K it is still rising at one of those limits."]}, "run_times": {"this_property": ["r²SCAN single point (28 atoms, 45 k-points): 7 s on 4 vCPUs (AMD EPYC).", "r²SCAN single point (28 atoms, 128 k-points): 6 s on 16 vCPUs (AMD EPYC).", "r²SCAN single point with band energies, 2 runs (28 atoms, 45 k-points): 5 s (bands at 48 k-points) and 5 s (bands at 28 k-points) on 16 vCPUs (AMD EPYC).", "r²SCAN single point with band energies (28 atoms, 45 k-points, bands at 15 k-points): 9 s on 4 vCPUs (AMD EPYC).", "r²SCAN+SOC single point with band energies, 3 runs (28 atoms, 45 k-points): from 12 s (bands at 23 k-points) to 20 s (bands at 85 k-points) on 16 vCPUs (AMD EPYC), summing to 45 s.", "BoltzTraP2, band interpolation and Boltzmann transport (28 atoms, 10 bands, 102 irreducible k-points): 4 s on 4 vCPUs (Intel Xeon).", "BoltzTraP2, band interpolation and search for valleys (28 atoms, 10 bands, 102 irreducible k-points): 2 s on 4 vCPUs (Intel Xeon).", "Together these used 18 vCPU-minutes."]}}